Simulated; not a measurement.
{"formula": "Cs2KPuCl6", "space_group": "P2_1/c", "property": "refractive index and optical absorption", "method": {"name": "r²SCAN+rVV10 by independent particles, moved to HSE06's gap, without excitons, local fields, phonons or spin–orbit coupling", "program": "dft", "known_error": "We have no test on magnets, and in our tests on 54 other crystals with direct gaps over 1.2 eV, it missed the refractive index measured below the gap by 3% on average."}, "notes": ["Spin–orbit coupling, which is left out, splits a partly filled f shell, and may change the gap and this spectrum markedly.", "The onsets share the error of HSE06's gap. We have no test on such magnets, and in our tests on four magnetic dioxides of actinides HSE06 missed the measured gap by 0.3 eV on average.", "The remaining notes are on the crystal's structure and ground state.", "A partly filled 5f shell has several states in r²SCAN, and a calculation can end in one that is up to 0.1 eV per atom above the lowest, with another gap and another ranking of the magnetic orders.", "r²SCAN puts the filled 5f levels of plutonium too high and the empty ones too low, so the real gap may be much wider than r²SCAN's, as it was by 1.5 to 2 eV in our tests of three dioxides.", "With spin–orbit coupling a gap in r²SCAN+rVV10 is usually too narrow, so it needn't be nearer the real one than the gap without.", "r²SCAN+rVV10 can choose the wrong magnetic order, or give one to a crystal that really has none."], "caution": "Some of these results are doubtful; see the notes after them.", "values": {"refractive_index_at_long_wavelengths": 1.58, "electronic_permittivity": 2.51, "refractive_index_at_589_nm": 1.6, "birefringence_at_long_wavelengths": 0.006, "birefringence_at_589_nm": 0.006, "abbe_number": 58, "onset_of_direct_absorption_at_1_per_μm_eV": 6.05, "onset_above_band_gap_eV": 2.28, "onset_of_direct_absorption_at_10_per_μm_eV": 6.33, "direct_absorption_at_589_nm_per_μm": 0, "efficiency_of_an_ideal_solar_cell_0.5_μm_thick_by_direct_absorption_percent": 0.0}, "structure": {"cell": {"a": 7.665, "b": 8.059, "c": 13.651, "beta": 124.41}, "sites": [["Cs", "4e", 0.2684, 0.0584, 0.7508], ["K", "2a", 0, 0, 0], ["Pu", "2d", 0.5, 0, 0.5], ["Cl", "4e", 0.1977, 0.0117, 0.2629], ["Cl", "4e", 0.2439, 0.685, 0.0342], ["Cl", "4e", 0.352, 0.2151, 0.0349]], "relaxed_in": "r²SCAN+rVV10", "starting_structure": "a calculated one from the Alexandria database"}, "ground_state": {"method": "r²SCAN+rVV10", "program": "dft", "energy_above_hull_meV_per_atom": 10, "magnetic_order": "antiferromagnetic", "kind_of_order_is_decided_in_this_method": false}, "notes_on_the_results": {"notes": ["Every transition is moved up by 2.62 eV, which makes the least direct gap 3.78 eV, as in HSE06. That is also its band gap, to within 0.02 eV.", "The transition across r²SCAN+rVV10's least direct gap is forbidden or nearly so: its Kane energy 2|p|²/m is under 0.01 eV. No transition at that point up to 3.0 eV higher has a mean Kane energy of 1 eV.", "Direct absorption that is under 1 per μm, but can still matter in a thick piece, begins at the least direct gap of 3.78 eV.", "The polarisations' onsets lie close together: their spread, from where one reaches 1 per μm to where all do, is 0.07 eV.", "Up to 11 eV, the mean ε₂, smoothed by 0.1 eV, has peaks of 0.95 at 6.5 eV, 0.86 at 8.3 eV, 2.7 at 9.4 eV and 2.9 at 10.2 eV.", "The shift exceeds the gap that it corrects, so the strength of the absorption near the edge is uncertain. Where that absorption is strong, the index is uncertain too, even at long wavelengths. In a magnet one shift for all transitions is crude, and those within an ion's own shell, which colour many such crystals, are missing. Its magnetic order, with its orbitals, has less symmetry than the given structure, and so adds to any difference between polarisations. Domains, or warmth, would average that part out. With Pu, spin–orbit coupling could lower the edge by anything from almost nothing to about 1.2 eV, and no value from this spectrum is corrected for that. If p, d or f levels of Pu form a band edge, spin–orbit coupling mixes them, which can brighten a weak or forbidden transition, though not one that parity forbids. r²SCAN+rVV10 misplaces the f levels of Pu, so the transitions from or to them are unreliable.", "The remaining notes are on the crystal's structure and ground state.", "The ground state's moments on plutonium are the spins alone, without the orbital moments that spin–orbit coupling brings. The real moments on plutonium, and their order, may be quite different, or they may vanish.", "The magnetic order is undecided, since the lowest states are too close to rank with confidence.", "The ground state's band edges weren't searched for again with spin–orbit coupling, so its gap with that may be too wide."]}, "run_times": {"this_property": ["HSE06 single point with band energies, 2 runs (40 atoms, 4 k-points, bands at 6 k-points, spin-polarised): 48 to 79 min each on 32 vCPUs (Intel Xeon).", "PBEsol+U single point, 2 runs (40 atoms, 2 k-points, spin-polarised): 39 s to 2.7 min each on 4 vCPUs (Intel Xeon).", "PBEsol+U search for the lowest filling of the orbitals (40 atoms, 2 k-points, spin-polarised, light settings): 5.8 min on 4 vCPUs (Intel Xeon).", "r²SCAN+rVV10 single point with independent-particle optics, with its SCF unconverged (40 atoms, 4×4×4 k-mesh, 284 empty bands, spin-polarised): 21 min on 32 vCPUs (Intel Xeon).", "r²SCAN+rVV10 single point with independent-particle optics (40 atoms, 4×4×4 k-mesh, 284 empty bands, k·p interpolation between the k-points, spin-polarised): 2.9 h on 32 vCPUs (Intel Xeon).", "r²SCAN+rVV10 single point with independent-particle optics (40 atoms, 4×4×4 k-mesh, 1 k-point for the optics, 114 empty bands, spin-polarised): 25 min on 16 vCPUs (Intel Xeon).", "Together these used 180 vCPU-hours."]}}